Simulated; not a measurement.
{"formula": "CrF3", "space_group": "R-3c", "property": "relaxed structure and ground state", "method": {"name": "r²SCAN+rVV10", "program": "dft", "in_general": "The crystal is relaxed with density functional theory in a plane-wave PAW code, using r²SCAN+rVV10, with spin. That is r²SCAN, a meta-GGA functional, with the nonlocal rVV10 term for dispersion forces. DFT starts from a learned potential's guess (PET-MAD or PET-OMat) where that lies near the starting structure, and from the starting structure too where the guess goes far. A few collinear magnetic orders are tried wherever a moment survives, and the relaxation keeps the starting symmetry unless such an order lowers it. All this is at 0 K, for perfectly ordered crystals, without zero-point energy, spin–orbit coupling or a Hubbard U."}, "structure": {"cell": {"a": 4.853, "c": 13.271}, "sites": [["Cr", "6b", 0, 0, 0], ["F", "18e", 0.3632, 0, 0.25]], "relaxed_in": "r²SCAN+rVV10", "starting_structure": "a measured one from the Crystallography Open Database", "before_relaxation": {"space_group": "R-3c", "cell": {"a": 4.986, "c": 13.214}, "sites": [["Cr", "6b", 0, 0, 0], ["F", "18e", 0.3847, 0, 0.25]]}}, "values": {"volume_Å3_per_atom": 11.28, "density_g_per_cm3": 4.01, "formation_energy_eV_per_atom": -3.133, "cohesive_energy_eV_per_atom": 4.73, "band_gap_eV": 3.05, "least_direct_gap_eV": 3.05, "magnetic_order": "antiferromagnetic", "net_spin_moment_μB_per_formula_unit": 0.0, "largest_atomic_spin_moment_μB": 2.37}, "measured": ["Measured at an unlisted temperature: a = 4.986 Å and c = 13.214 Å (Acta Crystallographica B, 2004; COD 2102652). The relaxed volume is 4.9% smaller. In the measured cell, the relaxed fractional coordinates put every atom within 0.11 Å of its measured place."], "notes_on_the_results": {"notes": ["Relaxed CrF₃: space group R-3c, 8 atoms in the primitive cell, 11.28 Å³ per atom, 4.01 g/cm³", "Neighbours: Cr has 6 F at 1.90 Å [CrF₆ octahedron]. F has 2 Cr at 1.90 Å (139° apart). The shortest Cr–Cr distance is 3.57 Å.", "Formation energy: −3.133 eV per atom, from antiferromagnetic bcc Cr (space group Im-3m) and F₂ molecules.", "Cohesive energy: 4.73 eV per atom, from free atoms. The elements' own are Cr 3.75, F 0.89.", "Magnetism: antiferromagnetic, with no net moment. Spins are opposed in all of the Cr–Cr pairs at 3.57 Å and in none at 4.85 Å. The spins form alternating (001) layers, 2.2 Å apart. The moments within atomic spheres, whose radii are about 0.4 of each atom's shortest bond and so grow with it, are Cr ±2.37 μB.", "This is the lowest state found from seven collinear starts. On the structure relaxed from parallel spins, rougher runs with fewer k-points give the states these energies in meV per Cr, by the share of Cr–Cr pairs that are opposed: this order (all at 3.56 Å and none at 4.84 Å), −8.1; 2/3 at 3.56 Å and 2/3 at 4.84 Å, −5.2; half at 3.56 Å and none at 4.84 Å, −3.6; half at 3.56 Å and 2/3 at 4.84 Å, −3.4; parallel, 0. With each relaxed and with the full k-points, this state lies 9.0 meV per Cr below parallel spins. In the rougher runs, another order has nearly this one's energy, and a gap in r²SCAN+rVV10 that is about 0.4 eV narrower. The list leaves out further states, from −2.4 up.", "Band gap (r²SCAN+rVV10): 3.05 eV, direct, at the zone-boundary point k = (0, 0.5, 1). The valence bands are as high at a point near k = (0.18, 0.24, 1.21), to within 0.01 eV. Here k is in the reciprocal axes of the conventional cell."]}, "run_times": {"this_calculation": ["The learned potential PET-OMat, first guess at the structure, which DFT may not use (8 atoms): 12 s on 4 vCPUs (Intel Xeon).", "r²SCAN+rVV10 single point, 9 runs: from 2 s (8 atoms, 4×4×4 k-mesh, light settings) to 13 s (8 atoms, 432 k-points, spin-polarised) on 4 vCPUs, summing to 43 s.", "r²SCAN+rVV10 single point (8 atoms, 432 k-points, spin-polarised): 11 s on 16 vCPUs (Intel Xeon).", "r²SCAN+rVV10 relaxation (8 atoms, 108 k-points, spin-polarised, 7 steps): 7 s on 4 vCPUs (AMD EPYC).", "r²SCAN+rVV10 relaxation (8 atoms, 100 k-points, spin-polarised, 7 steps): 6 s on 16 vCPUs (AMD EPYC).", "r²SCAN+rVV10 single point with band energies, 2 runs (8 atoms, 432 k-points, spin-polarised): 5 s (bands at 148 k-points) and 6 s (bands at 74 k-points) on 16 vCPUs.", "Together these used 12 vCPU-minutes."]}}